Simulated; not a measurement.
{"formula": "La2Co2Ge2N", "space_group": "C2/m", "property": "magnetocrystalline anisotropy and orbital moments", "method": {"name": "r²SCAN with spin–orbit coupling, in the projected form, by second variation, summed by tetrahedra", "program": "dft", "known_error": "On 20 ferromagnetic metals in our tests, given their measured structures and orders, it had the measured easy direction for 16 and the anisotropy constant within a factor of two for 10, but another order can reverse its sign. r²SCAN has no unique form for spins that can tilt. On 60 random magnets with small cells, in the DFT code but with smearing, older PAW data and coarser k-meshes, the spin–orbit part in its multicollinear form, which we trust less, differed from the projected form's by a median of 21%, and had the other sign for 6. In the projected form, second variation came within 10% of self-consistent runs for 56 of the 58 of those that had both."}, "notes": ["The anisotropy field is 2K/M, the magnetic hardness is √(K/μ₀M²), and the bound on the energy product is for a coercivity as large as that field.", "The anisotropy is for 0 K, and includes the dipolar energy. We haven't tested the orbital moments against measurements.", "The remaining notes are on the crystal's structure and ground state.", "A non-collinear magnetic order, of which none was calculated, may be lower.", "r²SCAN can give a metal moments that are too large, or that the real one lacks, and can choose the wrong order."], "caution": "The crystal's structure or ground state is in some doubt; see the notes after the results.", "structure": {"cell": {"a": 11.266, "b": 4.009, "c": 7.102, "beta": 127.53}, "sites": [["La", "4i", 0.4478, 0, 0.7152], ["Co", "4i", 0.1872, 0, 0.0782], ["Ge", "4i", 0.1777, 0, 0.7328], ["N", "2a", 0, 0, 0]], "relaxed_in": "r²SCAN", "starting_structure": "a calculated one from the Alexandria database"}, "values": {"anisotropy_constant_MJ_per_m3": 0.11, "anisotropy_energy_meV_per_magnetic_atom": 0.044, "easy_axis": "b", "hard_axis": "[1 0 0.98]", "direction_is_clear_of_the_k_point_error": true, "anisotropy_field_T": 1.3, "magnetic_hardness_parameter": 1.71, "bound_on_the_energy_product_kJ_per_m3": 10, "spin_magnetisation_T": 0.22, "orbital_moments_μB": {"spins along b": {"Co": 0.053, "N": 0.004}, "spins along [−0.01 0 1]": {"Co": 0.051, "N": 0.002}}}, "ground_state": {"method": "r²SCAN", "program": "dft", "energy_above_hull_meV_per_atom": 58, "magnetic_order": "ferromagnetic", "kind_of_order_is_decided_in_this_method": false}, "notes_on_the_results": {"notes": ["Spin–orbit coupling is added to the collinear state by second variation. In r²SCAN the spin moments within atomic spheres are Co 1.10, N 0.16 μB.", "The easiest direction is b. Spins along [−0.01 0 1] cost 0.044 meV per magnetic atom more, and along [1 0 0.98], the hardest, 0.221. The barrier between the first two is K = 0.112 MJ/m³, to within about 0.013 from the k-points and how they are summed.", "In meV per magnetic atom, the energy along [−0.01 0 1] less that along b is made of +0.041 from spin–orbit coupling in second variation with smearing, +0.003 from removing the smearing and +0.001 from the dipolar fields between the atoms (without a sample's shape). Half the change in each element's spin–orbit energy is La +0.022, Co +0.032, Ge −0.010, N +0.000. That splits what two elements cause together equally between them, and would add up to the first part if second order were exact.", "Orbital moments are means over a site's atoms, projected on orthogonalised (Löwdin) atomic orbitals, in second variation, and positive where parallel to the atom's spin.", "The dipolar part is summed over the spin density of the run without spin–orbit coupling. It leaves out each atom's field on itself, taking an atom to be all the points that lie nearest to it.", "In its projected form, r²SCAN sees the spin density only along the direction that is being tested, so a tilt of the spins away from that direction has no exchange field.", "The finest k-mesh has 2,880 points. The directions' energies are summed on it by tetrahedra, which have no smearing but converge more slowly with the k-mesh. The density, the spin and orbital moments and the elements' shares have a Gaussian smearing of 0.1 eV. The PAW data and the cutoff, of 561 eV, are the defaults of the DFT code.", "The remaining notes are on the crystal's structure and ground state.", "The magnetic order is undecided, since the lowest states are too close to rank with confidence."]}, "run_times": {"this_property": ["r²SCAN single point (7 atoms, 360 k-points, spin-polarised): 26 s on 4 vCPUs (Intel Xeon).", "NumPy and SciPy, dipolar sum over the spin density: 2 s on 4 vCPUs (Intel Xeon).", "r²SCAN single point with force-theorem magnetic anisotropy, continued from the converged state (7 atoms, 360 k-points, 2,880-point k-mesh for the non-self-consistent bands, spin-polarised): 4.3 min on 4 vCPUs (Intel Xeon).", "Together these used 19 vCPU-minutes."]}}